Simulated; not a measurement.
{"formula": "CaCo3Rh3As4", "space_group": "P-6m2", "property": "Bader charges", "method": {"name": "r²SCAN, with Bader's analysis of the density", "program": "our DFT code", "known_error": "In our tests on over 100 crystals, our DFT code's and VASP's mean charges of an element differed by 0.01 e in the median, and by about 0.3 e at most, in perchlorates, where our DFT code's match a calculation with all the electrons."}, "notes": ["Sites are numbered by element in the order of the structure's list, and are given only where an element's atoms differ by 0.05 e or more.", "A Bader charge is not an oxidation state: in a salt it's usually smaller, and in an alloy it also counts how the atoms share the space.", "Our own script averages the atoms' charges, and gives any maximum of the density on a bond between two like atoms of a non-metal or metalloid to those atoms.", "Electrons between the atoms, as in an electride, count as an atom's unless the density has a maximum there.", "The remaining notes are on the crystal's structure and ground state.", "r²SCAN puts the magnetic metals Cr, Fe and Co too low in energy beside many of their compounds, so one that has been made can seem unstable, most of all where that element is among its competing phases.", "r²SCAN can give a metal moments that are too large, or that the real one lacks, and can choose the wrong order."], "caution": "The crystal's structure or ground state is in some doubt; see the notes after the results.", "structure": {"cell": {"a": 7.167, "c": 3.648}, "sites": [["Ca", "1a", 0, 0, 0], ["Co", "3j", 0.5396, 0.4604, 0], ["Rh", "3k", 0.2009, 0.7991, 0.5], ["As", "1c", "1/3", "2/3", 0], ["As", "3k", 0.8088, 0.1912, 0.5]], "relaxed_in": "r²SCAN", "starting_structure": "a calculated one from the Open Quantum Materials Database"}, "values": {"mean_charges_e": {"Ca": 1.38, "Co": 0.35, "Rh": -0.39, "As": -0.31}, "charges_of_unlike_sites_e": {"As1": -0.03, "As2": -0.41}, "mean_basin_volumes_Å3": {"Ca": 12.2, "Co": 11.2, "Rh": 17.0, "As": 16.4}}, "ground_state": {"method": "r²SCAN", "program": "our DFT code", "energy_above_hull_meV_per_atom": 83, "magnetic_order": "antiferromagnetic"}, "notes_on_the_results": {"notes": ["The remaining notes are on the crystal's structure and ground state.", "In its magnetic order, a distortion strains the crystal by up to 0.2% and shifts atoms by up to 0.03 Å, which is averaged out in the structure that is given."]}, "run_times": {"this_property": ["Our DFT code, r²SCAN single point with Bader charges (22 atoms, 384 k-points, spin-polarised): 2.9 min on 16 vCPUs (AMD EPYC)."]}}